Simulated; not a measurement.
{"formula": "Ag2Au2Zn", "space_group": "Cmc2_1", "property": "relaxed structure and formation energy", "method": {"name": "r²SCAN", "program": "dft", "known_error": "On alloys and other crystals with few anions or none in our tests, it missed measured formation enthalpies by 0.05 eV per atom and volumes by 1.5% on average. Its competing phases and elements may have used any of our builds. Put on one zero, their energies agreed within 0.13 meV per atom in nine of ten, but about one magnetic run in fifty ended in another state."}, "notes": ["A learned potential took the relaxation's first steps, and DFT finished it. No distortion of lower symmetry was looked for, except any that an order of spins or orbitals brings, so the crystal may be unstable against one.", "The values with spin–orbit coupling rest on a further run, with no atom moved. All the others leave it out.", "The hull is built from a list of measured and predicted phases of these elements, in the same method. Most of those were relaxed by a learned potential and then loosely by DFT, which in a few left the potential's cell as it was.", "In our tests the cohesive energies of 22 transition metals missed by 0.4 eV per atom on average, and a compound carries its elements' errors in proportion.", "The states at the Fermi level are averaged over about 0.1 eV.", "A label such as Ag1 counts that element's sites, in the structure's order.", "The formation energy is relative to fcc Ag, fcc Au and hcp Zn."], "values": {"formation_energy_eV_per_atom": -0.085, "energy_above_hull_meV_per_atom": 51, "cohesive_energy_eV_per_atom": 2.9, "band_gap_eV": 0.0, "states_at_fermi_level_per_eV_per_atom": 0.24, "unenhanced_sommerfeld_coefficient_mJ_per_K2_per_mol_of_atoms": 0.57, "density_g_per_cm3": 13.02, "volume_Å3_per_atom": 17.22, "magnetic_order": "none", "formation_energy_with_spin_orbit_eV_per_atom": -0.086, "band_gap_with_spin_orbit_eV": 0.0, "states_at_fermi_level_with_spin_orbit_per_eV_per_atom": 0.25, "dimensions_of_bonding": 3, "is_polar": true, "nearest_neighbours_Å": {"Au–Zn": 2.6, "Ag–Zn": 2.68, "Ag–Au": 2.8}, "neighbours": {"Ag1": "2 Zn at 2.68 Å, 6 Au (1 at 2.80, 2 at 2.88 and 3 at 3.01 Å) and 3 Ag (2 at 2.81 and 1 at 2.83 Å)", "Ag2": "7 Au at 2.80 to 3.21 Å, 1 Ag at 2.83 Å and 3 Zn (1 at 2.88 and 2 at 3.12 Å)", "Au1": "2 Zn at 2.60 Å, 6 Ag at 2.80 to 3.01 Å and 2 Au at 2.89 Å", "Au2": "3 Zn (1 at 2.66, 1 at 2.79 and 1 at 2.93 Å), 7 Ag at 2.88 to 3.21 Å and 2 Au at 2.89 Å", "Zn": "5 Au at 2.60 to 2.93 Å and 5 Ag (2 at 2.68, 1 at 2.88 and 2 at 3.12 Å)"}, "lowest_mixture_of_other_formulas": [{"formula": "AgAu2Zn", "space_group": "P4/mmm", "share_of_atoms": 0.533, "formation_energy_eV_per_atom": -0.162, "structure_is_by_analogy": true}, {"formula": "Ag3Au", "space_group": "Pm-3m", "share_of_atoms": 0.267, "formation_energy_eV_per_atom": -0.059, "structure_is_from": "the Materials Project"}, {"formula": "AgAuZn", "space_group": "P6_3/mmc", "share_of_atoms": 0.2, "formation_energy_eV_per_atom": -0.169, "structure_is_by_analogy": true}], "energy_above_that_mixture_meV_per_atom": 51}, "structure": {"cell": {"a": 4.33, "b": 14.624, "c": 5.44}, "sites": [["Ag", "4a", 0, 0.0246, 0], ["Ag", "4a", 0, 0.2149, 0.0933], ["Au", "4a", 0, 0.164, 0.5922], ["Au", "4a", 0, 0.4039, 0.7927], ["Zn", "4a", 0, 0.3955, 0.305]], "relaxed_in": "r²SCAN", "before_relaxation": {"source": "a calculated one from the Alexandria database", "space_group": "Cmc2_1", "cell": {"a": 4.425, "b": 14.491, "c": 5.534}, "sites": [["Ag", "4a", 0, 0.0245, 0], ["Ag", "4a", 0, 0.2157, 0.0936], ["Au", "4a", 0, 0.1651, 0.5928], ["Au", "4a", 0, 0.4016, 0.7895], ["Zn", "4a", 0, 0.3986, 0.2995]]}}, "notes_on_the_results": {"notes": ["Another structure of this formula, one from Alexandria in space group C2/c, lies 16 meV per atom below the crystal. That structure has a formation energy of −0.102 eV per atom and 16.7 Å³ per atom, and is listed with 10 atoms in its primitive cell. On its own mesh of k-points, that structure's gap is zero in r²SCAN.", "No lower state came from starting with parallel spins."]}, "run_times": {"relaxation_and_ground_state": ["The learned potential PET-MAD, first guess at the structure, which DFT may not use (10 atoms): 11 s on 4 vCPUs (AMD EPYC).", "r²SCAN single point, 5 runs (10 atoms): from 18 s (200 k-points, light settings) to 65 s (200 k-points, spin-polarised, light settings) on 4 vCPUs (Intel Xeon), summing to 3.4 min.", "r²SCAN relaxation, 2 runs (10 atoms): 36 s (216 k-points, 7 steps) and 50 s (576 k-points, 6 steps) on 16 vCPUs (Intel Xeon).", "r²SCAN single point with band energies (10 atoms, 270 k-points, bands at 238 k-points): 47 s on 16 vCPUs (Intel Xeon).", "r²SCAN single point with density of states (10 atoms, 144 k-points, 1,152-point k-mesh for the density of states): 30 s on 16 vCPUs (Intel Xeon).", "r²SCAN+SOC single point with density of states (10 atoms, 144 k-points, 1,152-point k-mesh for the density of states): 69 s on 16 vCPUs (Intel Xeon).", "Together these used 76 vCPU-minutes."]}}